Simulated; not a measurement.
{"material": "amorphous La₅₃Al₂₉Sr₁₈ oxide", "nominal_atomic_percent": {"Al": 12.03, "La": 21.99, "O": 58.51, "Sr": 7.47}, "how_its_cells_were_made": "The learned potential PET-MAD-S 1.6 cooled 6 melts of about 100 atoms (starting temperature 3700 to 4400 K) at 81 to 96 K/ps, with its pressure corrected to DFT's, to 45% of their starting temperature, and then to 300 K in a few ps. VASP, in r²SCAN+rVV10 without spin, then relaxed each glass's atoms and volume at 0 K. Springs kept the hot anions from pairing. So fast a quench leaves more disorder than a real glass has, and the composition may really crystallise or unmix.", "cell": "Number 6 of 6. One cell's values scatter about the glass's.", "atoms_in_the_cell": {"Al": 12, "La": 22, "O": 59, "Sr": 8}, "structure": {"method": "A learned potential's quench, last relaxed in r²SCAN+rVV10 by our DFT code.", "cubic_cell_side_angstrom": 11.662, "positions_angstrom": {"Al": [[9.13, 10.43, 4.2], [1.43, 6.55, 4.94], [10.82, 2.12, 7.81], [2.44, 7.49, 10.51], [5.51, 0.12, 10.24], [8.18, 8.17, 2.14], [2.32, 2.37, 1.4], [0.17, 1.59, 10.79], [2.12, 9.62, 8.41], [8.43, 0.89, 2.23], [11.15, 11.06, 8.75], [2.76, 0.75, 4.13]], "La": [[10.04, 4.84, 6.55], [7.19, 4.84, 1.88], [2.48, 5.5, 1.78], [10.67, 4.39, 2.02], [8.35, 9.28, 7.04], [8.6, 2.54, 11.17], [7.18, 5.53, 7.84], [8.83, 10.37, 10.92], [2.52, 8.99, 2.98], [2.36, 1.84, 8.03], [8.51, 6.72, 10.81], [11.51, 0.45, 2.09], [4.89, 3.22, 10.27], [5.19, 8.0, 0.62], [2.94, 5.97, 7.66], [7.45, 1.29, 8.03], [1.09, 3.39, 4.84], [5.07, 3.49, 5.74], [11.59, 4.54, 10.22], [5.81, 10.28, 3.44], [5.19, 8.56, 8.68], [2.87, 10.92, 0.02]], "O": [[6.82, 0.31, 2.47], [10.99, 2.56, 0.4], [7.55, 10.25, 4.96], [3.92, 7.16, 2.72], [9.33, 2.39, 6.96], [6.99, 3.41, 9.06], [1.24, 3.3, 2.47], [9.11, 7.05, 6.46], [7.36, 4.53, 5.85], [0.71, 6.07, 3.38], [1.29, 8.31, 4.82], [3.39, 3.57, 0.71], [3.02, 8.37, 7.58], [9.44, 0.41, 3.62], [2.32, 7.63, 0.6], [6.48, 3.3, 0.26], [5.06, 10.09, 10.51], [11.51, 11.53, 10.41], [6.3, 1.63, 5.98], [3.16, 1.9, 5.47], [0.04, 0.63, 7.6], [1.35, 6.47, 9.53], [4.51, 1.02, 11.4], [7.25, 0.45, 10.32], [7.69, 8.71, 0.52], [0.38, 5.56, 0.57], [1.47, 1.15, 0.45], [0.34, 3.3, 7.18], [3.17, 1.29, 2.53], [5.52, 4.16, 3.49], [5.04, 1.12, 8.8], [10.53, 3.85, 4.44], [9.41, 10.78, 8.59], [0.96, 10.16, 1.7], [9.13, 6.66, 2.17], [0.99, 0.77, 4.2], [9.18, 4.68, 0.1], [6.47, 6.17, 0.27], [2.26, 9.21, 10.1], [10.44, 2.26, 9.53], [3.54, 10.85, 4.46], [1.39, 2.59, 9.91], [7.39, 7.7, 8.89], [9.85, 5.48, 8.92], [4.25, 9.94, 1.69], [10.17, 8.33, 10.62], [9.32, 9.32, 2.84], [5.23, 6.45, 7.04], [0.38, 9.68, 8.1], [9.31, 0.33, 0.85], [6.62, 8.03, 2.95], [6.39, 10.3, 7.68], [2.7, 11.18, 7.91], [2.83, 5.46, 5.21], [0.38, 6.11, 6.29], [10.19, 9.8, 5.43], [4.08, 6.96, 10.14], [3.8, 3.79, 7.95], [8.45, 2.67, 2.23]], "Sr": [[0.74, 10.57, 5.82], [4.7, 11.51, 6.6], [5.34, 6.49, 4.5], [5.31, 2.08, 1.91], [8.37, 2.48, 4.77], [11.52, 8.01, 0.87], [10.39, 7.58, 4.41], [11.1, 7.54, 8.35]]}}, "density": {"method": "The volume that VASP's r²SCAN+rVV10 gave after the learned potential's quench.", "known_error": "It was 4% from the measured density (root mean square) in 45 oxide glasses and dense films.", "g_per_cm3": 5.26}, "thermal_conductivity": {"method": "Calculated by the harmonic theory of Allen and Feldman, in r²SCAN+rVV10 without spin, by our plane-wave PAW DFT code. That relaxed the cell's atoms again at its volume, to 0.003 eV/Å, and found its force constants by perturbation theory, at 500 eV and Γ. They were interpolated to 4×4×4 wavevectors, with the long-ranged forces of the Born charges. A mode's diffusivity sums its couplings to the others by the heat flux, and we gave that sum's delta function a Gaussian's standard deviation of 0.9 meV, which is four spacings of the lower half of the modes. The modes have Bose–Einstein statistics, and the structure is frozen at every temperature. Anharmonicity, the long free paths of sound waves, any electrons' heat and a film's interfaces are left out.", "known_error": "It usually reads low, and it failed its check on films. For about 55 bulk oxide glasses at room temperature, it gave a median 0.8 of the measured value, and 0.65 to 1.1 for eight in ten. About a quarter of those were measured as diffusivities, which we multiplied by our own heat capacities. For 19 oxide and nitride films the median was 0.8 too, but that range was 0.5 to 1.6, and it predicted the changes between one laboratory's films no better than assuming none. In–Zn and In–Ga–Zn oxides read 0.45 to 0.75, and no oxide of Hf or Zr could be checked. Other temperatures are nearly unchecked, and the cold values can be much lower still, as Si₃N₄'s was at 100 K.", "at_300_k_w_per_m_k": 0.715, "along_x_y_and_z_at_300_k_w_per_m_k": [0.692, 0.747, 0.705], "by_temperature_w_per_m_k": {"100 K": 0.414, "150 K": 0.54, "200 K": 0.623, "250 K": 0.678, "300 K": 0.715, "400 K": 0.759, "500 K": 0.783, "600 K": 0.797}}, "dielectric_response": {"method": "Perturbation theory in r²SCAN+rVV10 by our DFT code, on a shifted 2×2×2 mesh, with the ions' part from the harmonic modes at Γ. One soft mode can dominate that part in a cell.", "known_error": "These weren't themselves checked against measurements. In 356 oxide cells both constants were a median 2% above those of a method in VASP, whose static constant erred by about 25% against measured oxides. That one was 1.6 to 1.8 times too high for five of nine films with much La or Zr, and only 0.4 to 0.6 of the four highest measured constants, those of Nb₂O₅, SrTa₂O₆, LaLuO₃ and a bismuth borate.", "electronic_dielectric_constant": 3.73, "static_dielectric_constant": 20.8, "mean_born_charges_e": {"Al": 2.58, "La": 3.97, "O": -2.34, "Sr": 2.49}}, "run_times": ["r²SCAN+rVV10 relaxation, perturbation theory with a field and Allen–Feldman sums in our DFT code (101 atoms): 601 s on 16 vCPUs (AMD EPYC)."]}